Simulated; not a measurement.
{"formula": "Tl2GeS3", "space_group": "P-1", "property": "Seebeck coefficient against doping and temperature", "of": {"carriers": "electrons"}, "method": {"name": "Boltzmann equation at a constant relaxation time, on r²SCAN's bands with spin–orbit coupling and without rVV10", "program": "The DFT code and BoltzTraP2 26.3.1", "known_error": "In our only tests with gaps over 1 eV in r²SCAN, on three oxides and TiCoSb, whose gaps reach 2.2 eV, it fell short of all 14 measured coefficients, typically by a third."}, "notes": ["BoltzTraP2 interpolated the bands from 597 k-points that symmetry leaves distinct, and misses further points near the edges by about 1 meV.", "Each mass is that of one parabolic band with as many electrons and the same conductivity or Seebeck coefficient.", "The values without an axis are for grains of all orientations side by side. In so low a symmetry the axes are the conductivity's principal ones, which are found anew at each doping and temperature.", "While one sign of carrier conducts, the coefficient depends on how the relaxation time changes with energy, and not on its length. The second set of values has scattering in proportion to the density of states, which in doped crystals missed measurements by more, nearly always falling short, and sometimes had the wrong sign.", "Doping only moves the Fermi level in the static crystal's bands, which is crude at 10²¹ per cm³. Phonon drag and polarons are left out, and whether the crystal can be so doped or so heated isn't calculated.", "The remaining notes are on the crystal's structure and ground state.", "The gap in r²SCAN+rVV10 is typically 20 to 30% too narrow, by our tests."], "caution": "Some of these results are doubtful; see the notes after them.", "values": {"net_doping_per_cm3": [1e+18, 1e+19, 1e+20, 1e+21], "seebeck_coefficient_microvolt_per_K": {"300 K": [-491, -298, -145, -63], "600 K": [-632, -435, -251, -99], "900 K": [-695, -497, -303, -123]}, "seebeck_coefficient_with_scattering_by_density_of_states_microvolt_per_K": {"300 K": [-414, -221, -54, -21], "600 K": [-522, -325, -140, -34], "900 K": [-595, -398, -206, -61]}, "seebeck_coefficient_by_axis_microvolt_per_K": {"best conducting": {"300 K": [-488, -294, -136, -57], "600 K": [-619, -422, -238, -90], "900 K": [-682, -484, -290, -111]}, "second": {"300 K": [-493, -300, -156, -70], "600 K": [-649, -452, -269, -110], "900 K": [-712, -514, -319, -136]}, "third": {"300 K": [-497, -305, -156, -66], "600 K": [-645, -448, -263, -103], "900 K": [-706, -508, -313, -129]}}, "conductivity_over_relaxation_time_1e18_per_ohm_m_s": {"300 K": [0.053, 0.53, 4.8, 32], "600 K": [0.04, 0.4, 3.7, 27], "900 K": [0.031, 0.31, 3.0, 23]}, "conductivity_over_relaxation_time_by_axis_1e18_per_ohm_m_s": {"best conducting": {"300 K": [0.093, 0.92, 8.1, 46], "600 K": [0.065, 0.64, 5.9, 39], "900 K": [0.047, 0.46, 4.4, 32]}, "second": {"300 K": [0.04, 0.39, 3.6, 30], "600 K": [0.033, 0.32, 3.1, 26], "900 K": [0.027, 0.27, 2.6, 22]}, "third": {"300 K": [0.028, 0.28, 2.6, 20], "600 K": [0.023, 0.23, 2.2, 17], "900 K": [0.018, 0.18, 1.8, 15]}}, "undoped_seebeck_coefficient_microvolt_per_K": {"900 K": -99}, "undoped_seebeck_coefficient_with_scattering_by_density_of_states_microvolt_per_K": {"900 K": -319}, "undoped_seebeck_coefficient_by_axis_microvolt_per_K": {"best conducting": {"900 K": 224}, "second": {"900 K": -128}, "third": {"900 K": -655}}, "undoped_conductivity_over_relaxation_time_1e18_per_ohm_m_s": {"900 K": 0.00027}, "undoped_conductivity_over_relaxation_time_by_axis_1e18_per_ohm_m_s": {"best conducting": {"900 K": 0.00033}, "second": {"900 K": 0.0003}, "third": {"900 K": 0.00018}}, "undoped_carriers_of_each_sign_per_cm3": {"900 K": 4800000000000000.0}, "fermi_level_above_the_conduction_band_bottom_eV": {"300 K": [-0.08, -0.02, 0.07, 0.2], "600 K": [-0.24, -0.12, 0.01, 0.18], "900 K": [-0.43, -0.25, -0.07, 0.16]}, "conductivity_mass_in_electron_masses": {"300 K": [0.53, 0.53, 0.59, 0.89], "600 K": [0.7, 0.71, 0.75, 1.0], "900 K": [0.92, 0.92, 0.95, 1.2]}, "seebeck_mass_in_electron_masses": {"300 K": [0.98, 1.0, 1.2, 2.1], "600 K": [1.5, 1.5, 1.6, 1.8], "900 K": [1.6, 1.6, 1.6, 1.5]}, "highest_power_factor_over_relaxation_time_1e10_W_per_m_K2_s": {"300 K": 16, "600 K": 33, "900 K": 40}, "doping_at_that_power_factor_per_cm3": {"300 K": 5e+20, "600 K": 5e+20, "900 K": 5e+20}, "seebeck_coefficient_at_that_power_factor_microvolt_per_K": {"300 K": -91, "600 K": -149, "900 K": -176}, "with_a_coefficient_of_at_least_100_microvolt_per_K": {"highest_power_factor_over_relaxation_time_1e10_W_per_m_K2_s": {"300 K": 16}, "doping_at_that_power_factor_per_cm3": {"300 K": 4e+20}, "seebeck_coefficient_at_that_power_factor_microvolt_per_K": {"300 K": -101}}, "gap_of_these_bands_eV": 1.71}, "structure": {"cell": {"a": 6.699, "b": 6.655, "c": 8.385, "alpha": 90.83, "beta": 68.78, "gamma": 67.44}, "sites": [["Tl", "2i", 0.1131, 0.059, 0.1714], ["Tl", "2i", 0.2548, 0.3127, 0.6126], ["Ge", "2i", 0.4307, 0.4527, 0.1862], ["S", "2i", 0.2375, 0.5284, 0.0046], ["S", "2i", 0.2454, 0.7114, 0.4142], ["S", "2i", 0.4907, 0.8842, 0.7663]], "relaxed_in": "r²SCAN+rVV10", "starting_structure": "a calculated one from the Materials Project"}, "ground_state": {"method": "r²SCAN+rVV10", "program": "dft", "energy_above_hull_meV_per_atom": 0, "magnetic_order": "none"}, "notes_on_the_results": {"notes": ["The bands have a gap of 1.71 eV, against a gap of 1.77 eV without spin–orbit coupling.", "Within 0.3 eV of their bottom, the conduction bands have minima at a point near k = (−0.01, 0.2, 0.44) (2 valleys), at Γ (one valley, 0.10 eV higher) and at the zone-boundary point k = (0.5, 0.5, 0) (one valley, 0.14 eV higher). Here k is in the reciprocal axes of the conventional cell. Valleys with a barrier of under 15 meV between them count as one.", "The undoped values hang on the gap, and the coefficient above all on the assumption that electrons and holes have the same relaxation time. At 900 K they hold only for a perfect crystal, since a real one's defects can outnumber so few carriers. At 900 K the coefficient can be tens of μV/K off, since the sums count no state over 18 kT from the Fermi level. At 300 and 600 K the gap is too wide for the sums to give them.", "The highest power factor is sought among the dopings of 10¹⁷ to 10²¹ per cm³ that give the coefficient the carriers' own sign, and leave the Fermi level within 0.5 eV of the gap. At 300 K its coefficient is under 100 μV/K in size, so the carriers' own conduction of heat would leave a poor thermoelectric.", "The remaining notes are on the crystal's structure and ground state.", "Learned potentials relaxed some other structures of this formula and put them higher, and DFT didn't calculate them, so one may still be lower."]}, "run_times": {"this_property": ["r²SCAN single point (12 atoms, 36 k-points): 9 s on 4 vCPUs (AMD EPYC).", "r²SCAN single point (12 atoms, 120 k-points): 9 s on 16 vCPUs (AMD EPYC).", "r²SCAN single point with band energies, 2 runs (12 atoms, 36 k-points): 6 s (bands at 37 k-points) and 9 s (bands at 102 k-points) on 16 vCPUs (AMD EPYC).", "r²SCAN single point with band energies (12 atoms, 36 k-points, bands at 15 k-points): 12 s on 4 vCPUs (AMD EPYC).", "r²SCAN+SOC single point with band energies, 2 runs (12 atoms, 36 k-points): 24 s (bands at 62 k-points) and 82 s (bands at 301 k-points) on 16 vCPUs (AMD EPYC).", "r²SCAN+SOC single point with band energies (12 atoms, 36 k-points, bands at 270 k-points): 4 s on one H100 GPU.", "BoltzTraP2, band interpolation and Boltzmann transport (12 atoms, 11 bands, 597 irreducible k-points): 6 s on 4 vCPUs (Intel Xeon).", "BoltzTraP2, band interpolation and search for valleys (12 atoms, 11 bands, 597 irreducible k-points): 4 s on 4 vCPUs (AMD EPYC).", "Together these used 37 vCPU-minutes and 4 s of an H100."]}}